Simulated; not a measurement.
{"formula": "CsV2O5", "space_group": "P2_1/c", "property": "relaxed structure and formation energy", "method": {"name": "r²SCAN+U (U = 1 eV on V)", "program": "dft", "known_error": "On oxides and halides with a U in our tests, it missed measured formation enthalpies by 0.03 eV per atom and volumes by 1% on average. Its competing phases and elements may have used one too. Put on one zero, their energies agreed within 0.13 meV per atom in nine of ten, but about one magnetic run in fifty ended in another state."}, "notes": ["The hull is built from a list of measured and predicted phases of these elements, in the same method. Most of those were relaxed by a learned potential and then loosely by DFT, which in a few left the potential's cell as it was.", "The energies of the metals with a U, and of O₂, F₂ and Cl₂, each have a shift that is fitted to measured formation enthalpies.", "A label such as V1 counts that element's sites, in the structure's order.", "The formation energy is relative to bcc Cs, V's fitted energy and O₂'s fitted energy.", "Its gap is called direct or indirect in the zone of the magnetic cell, which is twice as large as the crystal's primitive cell and folds its bands.", "In our tests on six oxides and oxyhalides of Ti or V with one d electron, the gap in r²SCAN with a U was 0.1 to 0.7 eV too narrow in three, but about 0.8 too wide in the three whose measured gaps are only 0.1 to 0.2 eV.", "r²SCAN+U can choose the wrong magnetic order, or give one to a crystal that really has none.", "A U can give moments to a compound with one d electron that really has none, as it does the metal SrVO₃, and VO₂, whose ions really pair."], "caution": "Some of these results are doubtful; see the notes after them.", "values": {"formation_energy_eV_per_atom": -2.47, "energy_above_hull_meV_per_atom": 0, "band_gap_eV": 1.92, "gap_is_direct": true, "least_direct_gap_eV": 1.92, "density_g_per_cm3": 3.79, "volume_Å3_per_atom": 17.26, "magnetic_order": "antiferromagnetic", "kind_of_order_is_decided_in_this_method": true, "net_moment_μB_per_formula_unit": 0.0, "dimensions_of_bonding": 3, "is_polar": false, "nearest_neighbours_Å": {"V–O": 1.61, "Cs–O": 3.1}, "neighbours": {"Cs": "11 O at 3.10 to 3.85 Å [2 more O at 4.01 to 4.10 Å]", "V1": "4 O at 1.63 to 1.83 Å [VO₄ tetrahedron, uneven bonds, angles 106 to 113°]", "V2": "5 O (1 at 1.61 and 4 at 1.90 to 2.01 Å) [VO₅ square pyramid]", "O1 and O2": "1 V at 1.61 to 1.63 Å and 3 Cs at 3.10 to 3.23 Å", "O3": "2 V at 1.72 and 1.90 Å (153° apart) and 2 Cs at 3.57 and 3.66 Å", "O4": "3 V (1 at 1.83, 1 at 1.96 and 1 at 2.01 Å)", "O5": "2 V at 1.71 and 1.93 Å (151° apart) and 2 Cs at 3.61 and 3.85 Å"}, "shortest_distances_of_other_pairs_Å": {"V–V": 3.1, "Cs–V": 3.93}, "lowest_mixture_of_other_formulas": [{"formula": "Cs2V3O8", "space_group": "P4bm", "share_of_atoms": 0.812, "formation_energy_eV_per_atom": -2.466, "structure_is_from": "the Materials Project"}, {"formula": "VO2", "space_group": "P2_1/c", "share_of_atoms": 0.188, "formation_energy_eV_per_atom": -2.465, "structure_is_from": "our own calculations"}], "energy_above_that_mixture_meV_per_atom": -4}, "measured": ["Measured: density 3.87 g/cm³ (monoclinic).", "Measured: volume 16.89 Å³/atom (diffraction)."], "structure": {"cell": {"a": 7.206, "b": 9.827, "c": 7.8, "beta": 90.81}, "sites": [["Cs", "4e", 0.1064, 0.1242, 0.2276], ["V", "4e", 0.3775, 0.7054, 0.5116], ["V", "4e", 0.385, 0.0234, 0.6641], ["O", "4e", 0.169, 0.6799, 0.5832], ["O", "4e", 0.1782, 0.077, 0.6192], ["O", "4e", 0.3878, 0.6294, 0.3127], ["O", "4e", 0.4316, 0.6141, 0.9793], ["O", "4e", 0.4567, 0.1327, 0.859]], "relaxed_in": "r²SCAN+U (U = 1 eV on V)", "before_relaxation": {"source": "a calculated one from the Materials Project", "space_group": "P2_1/c", "cell": {"a": 7.194, "b": 9.827, "c": 7.789, "beta": 90.87}, "sites": [["Cs", "4e", 0.1075, 0.1232, 0.2273], ["V", "4e", 0.3756, 0.7059, 0.5118], ["V", "4e", 0.385, 0.0235, 0.6645], ["O", "4e", 0.1652, 0.6799, 0.584], ["O", "4e", 0.1761, 0.0779, 0.6188], ["O", "4e", 0.3851, 0.6291, 0.3114], ["O", "4e", 0.4307, 0.6132, 0.9785], ["O", "4e", 0.457, 0.1325, 0.8581]]}}, "notes_on_the_results": {"notes": ["DFT reaches this structure both by itself and after a learned potential has taken the relaxation's first steps. No distortion of lower symmetry was looked for, except any that an order of spins or orbitals brings, so the crystal may be unstable against one.", "Through its 4 O, V1 shares corners with 4 V (V–O–V 121 to 153°). Through its 5 O, V2 shares an edge with 1 V, and corners with 4 V (V–O–V 121 to 153°). That count leaves out Cs.", "Another structure of this formula, one built by analogy in space group Pmn2_1, lies 31 meV per atom above the crystal.", "The relaxed crystal is itself among the listed phases, one from the Materials Project, and the Materials Project or the COD lists a sample in its space group.", "Occupations of the d shells' natural orbitals, out of 1 for each spin, with U = 1 eV on V: V1, 0.38, 0.34, 0.33, 0.31, 0.28 in both spins; V2, majority 0.95, 0.37, 0.30, 0.29, 0.24 and minority 0.32, 0.25, 0.24, 0.23, 0.09.", "The electrons with a U may settle in several states, and this is the lowest that a search found in this cell."]}, "run_times": {"relaxation_and_ground_state": ["The learned potential PET-OMat, first guess at the structure, which DFT may not use (32 atoms): 18 s on 4 vCPUs (AMD EPYC).", "r²SCAN+U single point, 27 runs: from 12 s (32 atoms, 24 k-points, spin-polarised, light settings) to 3.2 min (64 atoms, 54 k-points, spin-polarised) on 16 vCPUs (AMD EPYC), summing to 19 min.", "r²SCAN+U single point (32 atoms, 24 k-points, light settings): 24 s on 4 vCPUs (AMD EPYC).", "r²SCAN+U search for the lowest filling of the orbitals, 2 runs (32 atoms, 4 k-points, spin-polarised, light settings): 33 to 42 s each on 4 vCPUs (AMD EPYC).", "r²SCAN+U search for the lowest filling of the orbitals (64 atoms, 4 k-points, spin-polarised, light settings): 37 s on 16 vCPUs (AMD EPYC).", "r²SCAN+U relaxation, 4 runs (32 atoms): from 17 s (36 k-points, 2 steps) to 58 s (3×3×3 k-mesh, spin-polarised, 9 steps) on 16 vCPUs (AMD EPYC), summing to 2.1 min.", "r²SCAN+U single point with band energies, 3 runs (64 atoms, 54 k-points, spin-polarised): from 2.2 min (bands at 15 k-points) to 5.4 min (bands at 77 k-points) on 16 vCPUs (AMD EPYC), summing to 12 min.", "Together these used 9.0 vCPU-hours."]}}